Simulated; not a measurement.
{"formula": "LuBi(BO3)2", "space_group": "R-3", "property": "effective masses", "method": {"name": "r²SCAN without spin–orbit coupling or phonons, as the bare bands' conductivity masses, averaged over each edge's carriers at 300 K", "program": "The DFT code and BoltzTraP2 26.3.1", "known_error": "Without spin–orbit coupling, masses in compounds of Tl, Pb, Bi, Po or At can be far off, and in our tests on two lead chalcogenides were about four times the measured ones or more."}, "notes": ["A carrier's mass is the harmonic mean over directions.", "The distance to the next band is the least at one k-point, among the states within 0.1 eV of the edge.", "Spin–orbit coupling on its heavy atoms can change the masses markedly.", "r²SCAN puts lutetium's filled 4f level too high, so it may form the valence top here or mix into it, where a real crystal's doesn't.", "Coordinates of k are in the reciprocal axes of the conventional cell.", "The remaining notes are on the crystal's structure and ground state.", "With spin–orbit coupling a gap in r²SCAN is usually too narrow, so it needn't be nearer the real one than the gap without."], "structure": {"cell": {"a": 5.025, "c": 16.617}, "sites": [["Lu", "3a", 0, 0, 0], ["Bi", "3b", 0, 0, 0.5], ["B", "6c", 0, 0, 0.2528], ["O", "18f", 0.0215, 0.2844, 0.7473]], "relaxed_in": "r²SCAN", "starting_structure": "a calculated one, made by putting other elements into a structure from the Materials Project or the Crystallography Open Database and relaxing it with the learned potential PET-OMat"}, "values": {"electron_mass_mₑ": 1.2, "electron_masses_by_direction_mₑ": {"in the ab plane": 1.1, "along c": 1.4}, "electron_density_of_states_mass_mₑ": 2.5, "effective_density_of_conduction_states_at_300_K_per_cm3": 9.9e+19, "conduction_bottom_at": "zone-boundary point k = (0.5, 0, 0.5)", "distance_to_the_next_conduction_band_eV": 0.54, "hole_mass_mₑ": 2.1, "hole_masses_by_direction_mₑ": {"in the ab plane": 1.8, "along c": 3.0}, "hole_density_of_states_mass_mₑ": 6.7, "effective_density_of_valence_states_at_300_K_per_cm3": 4.3e+20, "valence_top_at": "near k = (0.2, 0.15, 0.63)", "distance_to_the_next_valence_band_eV": 0.68}, "ground_state": {"method": "r²SCAN", "program": "dft", "energy_above_hull_meV_per_atom": 11, "magnetic_order": "none"}, "notes_on_the_results": {"notes": ["The remaining notes are on the crystal's structure and ground state.", "Without spin–orbit coupling, a wide gap in r²SCAN of an oxide of Bi is typically within about 10% of the measured edge of absorption."]}, "run_times": {"this_property": ["r²SCAN single point with band energies, 2 runs (10 atoms, 81 k-points): 7 s (bands at 1 k-point) and 11 s (bands at 78 k-points) on 4 vCPUs (Intel Xeon).", "r²SCAN single point with band energies, 4 runs (10 atoms, 81 k-points): from 7 s (bands at 259 k-points) to 13 s (bands at 281 k-points) on 16 vCPUs, summing to 38 s.", "BoltzTraP2, band interpolation and Boltzmann transport (10 atoms, 3 bands, 578 irreducible k-points): 8 s on 4 vCPUs (Intel Xeon).", "Together these used 12 vCPU-minutes."]}}